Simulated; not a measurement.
{"formula": "Sc3NbPd12", "space_group": "P4/mmm", "property": "plasma frequency and Fermi velocity", "method": {"name": "r²SCAN", "program": "The DFT code and BoltzTraP2 26.3.1", "known_error": "In our tests on 28 metals, its plasma frequencies missed the measured ones by 13% in the median and were mostly too high, most of all in the magnets Fe and FeSn, at 1.7 and 2.6 times the measured."}, "notes": ["BoltzTraP2 interpolated the bands from 546 irreducible k-points. The sums over the Fermi surface are at 300 K, without spin–orbit coupling. The plasma frequency is Drude's, unscreened. All electrons are taken to have one mean free path λ, which isn't calculated. Correlations that make electrons heavier are left out."], "values": {"plasma_frequency_eV": 3.32, "rms_fermi_velocity_1e5_m_per_s": 5.11, "resistivity_times_mean_free_path_1e-16_ohm_m2": 25.0, "lowest_plasma_frequency_eV": 2.79, "highest_plasma_frequency_eV": 3.56, "resistivity_times_mean_free_path_along_best_axis_1e-16_ohm_m2": 21.5, "resistivity_times_mean_free_path_along_worst_axis_1e-16_ohm_m2": 37.2}, "structure": {"cell": {"a": 3.958, "c": 15.899}, "sites": [["Sc", "1a", 0, 0, 0], ["Sc", "2g", 0, 0, 0.2468], ["Nb", "1b", 0, 0, 0.5], ["Pd", "1c", 0.5, 0.5, 0], ["Pd", "1d", 0.5, 0.5, 0.5], ["Pd", "2h", 0.5, 0.5, 0.2534], ["Pd", "4i", 0, 0.5, 0.1264], ["Pd", "4i", 0, 0.5, 0.3801]], "relaxed_in": "r²SCAN", "starting_structure": "a calculated one from the Alexandria database"}, "ground_state": {"method": "r²SCAN", "program": "dft", "energy_above_hull_meV_per_atom": 0, "magnetic_order": "none"}, "notes_on_the_results": {"notes": ["The plasma frequency is 3.56 eV in the ab plane and 2.79 along c, with a root mean square of 3.32. On their own k-mesh, these sums have 0.25 states per eV and atom at the Fermi level.", "The resistivity times λ is 21.5 × 10⁻¹⁶ Ω m² in the ab plane and 37.2 along c, with a harmonic mean of 25.0."]}, "run_times": {"this_property": ["r²SCAN single point with band energies, 7 runs (16 atoms, 196 k-points): from 10 s (bands at 44 k-points) to 73 s (bands at 320 k-points) on 16 vCPUs, summing to 4.0 min.", "BoltzTraP2, band interpolation and Boltzmann transport, 4 runs (16 atoms, 10 bands): from 4 s (44 irreducible k-points) to 9 s (546 irreducible k-points) on 4 vCPUs, summing to 27 s.", "Together these used 65 vCPU-minutes."]}}